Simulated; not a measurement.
{"formula": "RbV2WO8", "space_group": "C2/m", "property": "orbital make-up of the electronic states", "method": {"name": "r²SCAN+U (U = 1 eV on V and 3 eV on W), with Löwdin's projections of the states", "program": "our DFT code", "known_error": "In our tests on eleven compounds of Cr to Ni, VASP's U, which acts on other orbitals than our DFT code's, gave the d states 1 to 9 points more of the valence edge, in one made the lowest empty state another band's, and moved the d states' centre up by up to 0.4 eV and the anion's p down by up to 0.6 in the five where those were compared, while another choice of orbitals often changes a share by 10 to 60% of itself."}, "notes": ["Our DFT code projects the states on free atoms' orbitals, made orthogonal by Löwdin's method, and our own script averages over energy, so counts and shares are approximate.", "A shell's centre is the mean energy of the middle 80% of its filled states, over all its element's atoms, and its marks are the means around their 10% and 90% points. Its count includes its share of the bonds, so a formally empty shell has one too.", "What a shell has below the lowest energy that is counted, as in the 2s bands of N, O and F, is left out, so its count can be short.", "Energies are from the Fermi level, and states are counted down to −12 eV, or −17 for Rb 4p. A shell may have gaps between its marks, so its centre is a mean and needn't be a level. Weight in a distant band can pull a mark far out, and the centre too.", "The U lowers the filled states of the shell that it acts on and raises the empty ones, so these figures depend on its size.", "Densities of states are of both spins, and are converged to about 5%, except beside narrow peaks and in dips. Those at the Fermi level are averaged over about 0.1 eV, so beside a steep edge they take in its tail.", "The empty d shell of Rb isn't projected on, though those of Ca, Sr and Ba are. So the other atoms' figures take in part of that weight, and can read up to about a fifth higher than they would beside one of those three.", "The rest of the states lies in shells that aren't named, such as most elements' outer s, or in no orbital, as between the atoms. Most metals' empty p shells aren't projected on, so their neighbours' counts and shares take in part of that weight.", "These states are calculated without spin–orbit coupling, which would split Rb 4p and W 5d.", "The remaining notes are on the crystal's structure and ground state.", "The magnetic orders were compared without spin–orbit coupling, which is strong on W, and can change which is lowest.", "r²SCAN+U can choose the wrong magnetic order, or give one to a crystal that really has none.", "A U can give moments to a compound with one d electron that really has none, as it does the metal SrVO₃, and VO₂, whose ions really pair.", "With a U, an order of the d orbitals can distort a crystal far more than it really does."], "caution": "The crystal's structure or ground state is in some doubt; see the notes after the results.", "values": {"filled_shells": {"Rb 4p": {"electrons_per_atom": 6.0, "centre_eV": -10.67, "lower_mark_eV": -10.7, "upper_mark_eV": -10.6}, "V 3d": {"electrons_per_atom": 2.9, "centre_eV": -5.35, "lower_mark_eV": -7.3, "upper_mark_eV": -3.2}, "W 5d": {"electrons_per_atom": 3.1, "centre_eV": -6.23, "lower_mark_eV": -7.8, "upper_mark_eV": -1.4}, "O 2p": {"electrons_per_atom": 4.8, "centre_eV": -4.73, "lower_mark_eV": -7.2, "upper_mark_eV": -3.1}}, "states_at_the_fermi_level_per_eV_per_atom": 0.077, "mean_states_per_eV_per_atom_in_ranges_from_the_fermi_level": {"−1.5 to 0 eV": 0.056, "−0.3 to 0 eV": 0.081, "0 to 0.3 eV": 0.078, "0 to 1.5 eV": 0.32}, "shares_at_the_fermi_level_percent": {"W 5d": 38, "V 3d": 35, "O 2p": 24, "the rest": 3}, "states_at_the_fermi_level_per_eV_per_atom_of_its_element": {"V 3d": 0.16, "W 5d": 0.35, "O 2p": 0.028}}, "structure": {"cell": {"a": 9.267, "b": 5.6, "c": 7.993, "beta": 92.74}, "sites": [["Rb", "2a", 0, 0, 0], ["V", "4i", 0.3572, 0, 0.7097], ["W", "2c", 0, 0, 0.5], ["O", "4i", 0.1992, 0, 0.5847], ["O", "4i", 0.3223, 0, 0.9054], ["O", "8j", 0.0441, 0.2395, 0.3362]], "relaxed_in": "r²SCAN+U (U = 1 eV on V and 3 eV on W)", "starting_structure": "a calculated one from the Alexandria database"}, "ground_state": {"method": "r²SCAN+U", "program": "our DFT code", "energy_above_hull_meV_per_atom": 46, "magnetic_order": "antiferromagnetic"}, "notes_on_the_results": {"notes": ["Within 1.5 eV of the Fermi level the density of states, per eV and atom and averaged over about 0.1 eV, is highest (0.68) at the upper end of that range. Unaveraged, it is under 0.002, as in a gap or a very light band, from about −2.63 to −0.73 eV.", "The remaining notes are on the crystal's structure and ground state.", "The crystal's relaxation began in space group P-3m1 with 12 atoms in the primitive cell, and didn't keep that symmetry.", "The electrons with a U may settle in several states, and this is the lowest that a search found in this cell.", "The ground state's Fermi level lies about 0.7 eV above a gap of about 2.0 eV, with 2 electrons between them for every 24 atoms.", "The crystal comes out as a metal with its U, which suits insulators: a U favours moments, and an order of charges or orbitals that would open a gap can be missed."]}, "run_times": {"this_property": ["Our DFT code, r²SCAN+U single point with density of states (24 atoms, 192 k-points, 980-point k-mesh for the density of states, spin-polarised): 3.0 min on 16 vCPUs (Intel Xeon)."]}}